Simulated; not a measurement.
{"material": "amorphous SiO₂/largely crystalline HfO₂ with an oxide layer of 50% Ta and 50% V", "family": "dipole layers between amorphous silica and largely crystalline hafnia", "design": {"dopant": "Ta", "codopant": "V", "share": 50}, "added_cations_1e14_per_cm2": {"Ta": 3.63, "V": 3.63}, "method": "Learned potentials made this structure. NEP89 quenched the two films, and PET-MAD relaxed them, and then, with every mass set to 25 u, melted the middle of the stack at 5000 K, held it at 3200 K for 4.5 ps, cooled it to 1400 K in 9 ps and then to 100 K, and relaxed it. r²SCAN at 500 eV (PAW, Γ point, dipole correction) then relaxed it for up to 12 steps, towards 0.12 eV/Å. Atoms tagged 0 stayed where the potentials put them, and those tagged 2 moved as one body. The undoped stacks' and crystalline oxides' values were calculated beforehand in the DFT code, with the same PAW files. A threshold shift is the vacuum step of a blank, which is the same stack with a layer of HfO₂, less this stack's.", "check_against_measurements": "This method missed its check: for six elements, differences between mean shifts were 0.32 V off, where 0.25 was allowed and predicting no change gives 0.44. That supports a large change's direction, and not its size. The other quantities are unchecked. No measured shift was compared for V.", "limits": "There is no silicon channel, gate metal or fixed charge, and the layer was put at the interface by hand. The potentials have no explicit long-range electrostatics. PET-MAD's energies favour large dipoles more than r²SCAN's do, so it probably exaggerates differences between layers. The slab's free faces can set its gap. The melt's height is fixed by an assumed volume for each oxide, which the added thickness mostly repeats.", "note": "This is one small glass. Its step scatters from glass to glass by 0.6 to 1.2 V, depending on the layer, so only the mean of many is a prediction. A state's shares are as the DFT code divides it among the atoms, and another division would give other shares.", "zero_of_the_shifts": "The blank only adds HfO₂ to HfO₂, which should shift nothing, yet its vacuum step lies 0.26 ± 0.05 V from that of the stack with no layer, for an unknown cause. So the zero of these shifts is unsure by about that much, and those from the blank were mostly more negative than the measured ones.", "threshold_shift_of_all_cells_V": {"mean": -0.324, "standard_error": 0.056, "cells": 124, "mean_from_the_stack_with_no_layer": -0.07}, "r2SCAN": {"vacuum_step_hafnia_less_silica_eV": -1.663, "slab_gap_eV": 2.539, "highest_filled_state_shares": {"Si": 0.0, "O": 0.95, "Hf": 0.02, "V": 0.01, "Ta": 0.02}, "lowest_empty_state_shares": {"Si": 0.0, "O": 0.26, "Hf": 0.03, "V": 0.71, "Ta": 0.0}, "threshold_shift_V": -0.642, "largest_force_left_eV_per_angstrom": 0.097, "dopants": {"Ta": {"effective_coordination_number": 5.13, "oxygen_bond_angstrom": 1.946, "share_of_its_oxygens_on_Si": 0.26, "share_of_its_oxygens_on_Hf": 0.58}, "V": {"effective_coordination_number": 3.78, "oxygen_bond_angstrom": 1.716, "share_of_its_oxygens_on_Si": 0.25, "share_of_its_oxygens_on_Hf": 0.5}}, "Si_O_Si_bridges": 42, "oxygens_on_one_Si": 12, "O_O_bonds": 0}, "structure_from_the_learned_potentials": {"cell_angstrom": [10.5, 10.5, 30.0], "elements": "Si O Si Si Si O O Si O O Si O O O O O Si O Si O O O O Si O Si Si O O O O Si O O O Si Si Si O O O Si Si Si Si O Si O O O O O O Si O O Si O O O O O O O O O Si O O Si O O Hf Hf O O O O Hf O Hf O O O O O O O Hf O O O O Hf Hf O O O Hf Hf O O Hf Hf O O O Hf O O O O O O O Hf Hf O Hf O O O O O O O O Hf O Hf O Hf Hf O O Hf O Hf O Hf O Hf Hf O O V O O O O V V O O Ta O Ta O O O O O Ta O O O O O Ta V O O", "tags": "0001010000011000011101010110001101000011101101101010110000110100111010112122212111221112112122221221222122112211222122111122111212112112212211111111111111111111111111111111", "positions_angstrom": [[4.517, 4.554, 6.241], [3.075, 4.313, 6.934], [4.161, 9.939, 6.258], [8.18, 8.415, 12.742], [8.043, 7.101, 6.324], [0.08, 1.193, 13.028], [4.951, 3.144, 5.585], [3.866, 0.668, 8.739], [1.1, 3.578, 8.601], [8.564, 9.489, 8.69], [5.426, 1.963, 6.602], [10.174, 10.248, 10.842], [3.589, 2.451, 11.55], [9.339, 2.092, 8.329], [1.422, 2.11, 6.494], [8.844, 5.83, 5.727], [1.598, 0.598, 7.074], [5.908, 0.173, 15.158], [4.571, 10.382, 14.333], [8.39, 8.401, 11.113], [9.036, 8.365, 6.386], [3.778, 5.023, 11.292], [6.899, 2.22, 7.167], [9.192, 5.709, 13.858], [2.257, 0.732, 8.553], [4.165, 6.453, 10.644], [9.422, 9.035, 10.037], [7.51, 6.721, 7.821], [4.508, 1.939, 7.956], [8.569, 0.456, 6.432], [0.176, 8.027, 9.66], [1.237, 7.236, 10.624], [5.689, 4.797, 7.348], [5.497, 6.395, 14.127], [2.621, 10.382, 6.039], [6.006, 6.187, 8.12], [9.541, 4.578, 6.443], [8.461, 1.982, 6.948], [1.283, 7.987, 12.079], [5.435, 6.195, 9.649], [2.771, 7.082, 10.041], [9.264, 9.726, 7.222], [3.19, 3.843, 12.206], [5.29, 7.799, 13.272], [1.624, 3.633, 7.048], [4.737, 0.447, 12.817], [3.704, 0.859, 11.666], [5.227, 0.574, 5.787], [4.654, 7.437, 11.835], [0.638, 4.596, 6.184], [1.581, 3.885, 12.312], [5.017, 7.252, 7.399], [0.605, 5.765, 10.821], [6.922, 0.418, 16.394], [9.304, 4.631, 8.076], [4.519, 5.859, 5.25], [5.155, 7.275, 5.773], [0.322, 10.137, 7.267], [8.284, 6.86, 13.207], [1.445, 1.042, 18.503], [6.736, 7.377, 5.389], [4.247, 8.754, 14.12], [4.384, 8.617, 5.352], [4.37, 9.854, 7.898], [0.027, 6.488, 14.323], [9.956, 3.45, 10.557], [0.213, 4.42, 11.619], [8.979, 3.137, 5.926], [9.203, 9.493, 13.401], [10.008, 3.449, 8.961], [4.322, 0.424, 10.246], [9.601, 4.623, 12.745], [3.612, 2.944, 23.23], [1.684, 7.268, 20.521], [8.855, 1.533, 22.744], [3.614, 1.571, 24.704], [1.865, 4.061, 22.928], [3.39, 2.414, 17.129], [0.113, 2.947, 23.225], [9.933, 6.248, 16.975], [5.332, 1.653, 20.615], [8.878, 10.226, 19.073], [5.361, 1.533, 22.744], [3.61, 6.831, 24.675], [0.999, 9.641, 14.135], [10.387, 8.008, 21.132], [7.212, 7.936, 21.055], [1.867, 9.318, 22.916], [5.348, 6.674, 20.594], [2.138, 3.284, 19.384], [7.113, 4.392, 24.748], [8.713, 2.586, 19.181], [3.609, 4.389, 24.75], [0.116, 8.201, 23.196], [5.361, 5.539, 24.314], [8.861, 4.058, 22.933], [8.966, 5.051, 19.312], [3.618, 9.627, 24.734], [8.865, 0.277, 24.322], [0.312, 9.847, 18.759], [5.36, 4.059, 22.938], [0.115, 4.392, 24.743], [7.115, 8.198, 23.2], [1.493, 7.687, 14.099], [0.112, 6.831, 24.668], [5.358, 6.786, 22.722], [3.976, 0.372, 19.922], [8.933, 6.628, 20.592], [5.37, 9.316, 22.919], [1.865, 6.791, 22.718], [1.932, 9.273, 19.917], [7.521, 7.168, 16.279], [7.11, 1.573, 24.705], [0.117, 9.629, 24.734], [0.114, 1.572, 24.695], [8.855, 1.204, 20.638], [3.617, 8.199, 23.198], [7.11, 6.832, 24.676], [3.544, 4.139, 18.196], [3.656, 7.792, 21.083], [6.986, 5.375, 20.591], [9.992, 3.423, 17.205], [8.857, 6.788, 22.718], [7.119, 9.628, 24.739], [8.219, 7.456, 18.798], [4.357, 5.32, 19.606], [1.767, 7.54, 16.158], [1.864, 5.539, 24.306], [0.147, 2.807, 20.95], [7.11, 2.945, 23.231], [0.171, 0.364, 20.661], [7.14, 9.215, 19.257], [8.862, 5.539, 24.309], [0.349, 7.783, 18.639], [6.918, 0.243, 20.591], [5.368, 0.277, 24.323], [1.868, 1.535, 22.742], [0.202, 3.933, 19.148], [8.865, 9.316, 22.917], [1.868, 0.277, 24.32], [6.329, 10.192, 17.718], [1.927, 1.558, 20.497], [3.681, 9.112, 18.952], [5.421, 8.05, 19.103], [0.92, 1.579, 15.545], [1.28, 6.766, 17.534], [0.31, 10.016, 16.701], [3.32, 0.592, 14.998], [6.612, 8.692, 13.08], [3.112, 9.81, 17.265], [4.194, 5.328, 14.665], [0.587, 10.326, 12.37], [1.658, 5.029, 17.733], [3.642, 2.571, 21.214], [10.021, 0.262, 15.102], [8.361, 10.282, 15.971], [7.284, 3.882, 19.396], [7.366, 4.612, 17.494], [0.559, 5.615, 20.31], [7.15, 2.758, 21.11], [8.437, 4.825, 14.998], [3.962, 3.892, 13.675], [8.527, 3.269, 16.133], [2.243, 0.164, 11.852], [5.556, 3.038, 19.064], [2.69, 7.18, 18.618], [2.89, 6.212, 14.141], [4.173, 5.018, 16.318], [2.336, 0.978, 16.616], [8.287, 6.312, 17.366], [7.14, 2.022, 16.685], [9.057, 2.0, 14.906]]}, "structure_after_r2SCAN": {"cell_angstrom": [10.5, 10.5, 30.0], "elements": "Si O Si Si Si O O Si O O Si O O O O O Si O Si O O O O Si O Si Si O O O O Si O O O Si Si Si O O O Si Si Si Si O Si O O O O O O Si O O Si O O O O O O O O O Si O O Si O O Hf Hf O O O O Hf O Hf O O O O O O O Hf O O O O Hf Hf O O O Hf Hf O O Hf Hf O O O Hf O O O O O O O Hf Hf O Hf O O O O O O O O Hf O Hf O Hf Hf O O Hf O Hf O Hf O Hf Hf O O V O O O O V V O O Ta O Ta O O O O O Ta O O O O O Ta V O O", "tags": "0001010000011000011101010110001101000011101101101010110000110100111010112122212111221112112122221221222122112211222122111122111212112112212211111111111111111111111111111111", "positions_angstrom": [[4.517, 4.554, 6.241], [3.075, 4.313, 6.934], [4.161, 9.939, 6.258], [7.94, 8.668, 12.761], [8.043, 7.101, 6.324], [-0.167, 1.568, 12.864], [4.951, 3.144, 5.585], [3.866, 0.668, 8.739], [1.1, 3.578, 8.601], [8.564, 9.489, 8.69], [5.426, 1.963, 6.602], [10.136, 10.393, 10.811], [3.615, 2.704, 11.423], [9.339, 2.092, 8.329], [1.422, 2.11, 6.494], [8.844, 5.83, 5.727], [1.598, 0.598, 7.074], [5.53, 0.312, 15.213], [4.269, 10.592, 14.27], [8.287, 8.649, 11.161], [9.036, 8.365, 6.386], [3.645, 5.259, 11.318], [6.899, 2.22, 7.167], [9.102, 5.996, 13.758], [2.257, 0.732, 8.553], [4.097, 6.598, 10.549], [9.379, 9.145, 10.075], [7.51, 6.721, 7.821], [4.508, 1.939, 7.956], [8.569, 0.456, 6.432], [0.097, 8.114, 9.699], [1.244, 7.311, 10.538], [5.689, 4.797, 7.348], [5.252, 6.642, 14.054], [2.621, 10.382, 6.039], [6.006, 6.187, 8.12], [9.541, 4.578, 6.443], [8.461, 1.982, 6.948], [1.411, 8.02, 11.99], [5.405, 6.226, 9.64], [2.735, 7.189, 9.85], [9.264, 9.726, 7.222], [3.117, 4.022, 12.172], [5.046, 8.017, 13.169], [1.624, 3.633, 7.048], [4.625, 0.701, 12.812], [3.662, 1.116, 11.609], [5.227, 0.574, 5.787], [4.535, 7.663, 11.689], [0.638, 4.596, 6.184], [1.506, 3.991, 12.3], [5.017, 7.252, 7.399], [0.634, 5.826, 10.695], [6.535, 0.78, 16.39], [9.304, 4.631, 8.076], [4.519, 5.859, 5.25], [5.155, 7.275, 5.773], [0.322, 10.137, 7.267], [8.108, 7.118, 13.197], [1.106, 1.316, 18.315], [6.736, 7.377, 5.389], [3.917, 8.959, 13.964], [4.384, 8.617, 5.352], [4.37, 9.854, 7.898], [-0.084, 6.826, 14.198], [9.925, 3.522, 10.556], [0.168, 4.56, 11.569], [8.979, 3.137, 5.926], [8.798, 9.813, 13.516], [10.008, 3.449, 8.961], [4.293, 0.513, 10.262], [9.539, 4.932, 12.632], [3.281, 3.292, 23.087], [1.37, 7.63, 20.383], [8.524, 1.881, 22.602], [3.283, 1.919, 24.561], [1.534, 4.41, 22.785], [3.047, 2.722, 16.944], [-0.218, 3.295, 23.082], [9.698, 6.57, 16.867], [5.013, 1.999, 20.48], [8.56, 10.571, 18.976], [5.03, 1.881, 22.601], [3.279, 7.179, 24.532], [0.708, 9.893, 13.919], [10.056, 8.358, 20.979], [6.899, 8.281, 20.924], [1.536, 9.666, 22.773], [5.008, 7.014, 20.459], [1.82, 3.531, 19.239], [6.782, 4.74, 24.605], [8.303, 2.888, 18.999], [3.278, 4.737, 24.607], [-0.215, 8.55, 23.053], [5.03, 5.888, 24.171], [8.53, 4.407, 22.79], [8.656, 5.36, 19.2], [3.288, 9.976, 24.591], [8.534, 0.625, 24.179], [-0.024, 10.136, 18.628], [5.03, 4.407, 22.795], [-0.216, 4.74, 24.6], [6.784, 8.546, 23.057], [1.428, 7.978, 13.983], [-0.219, 7.179, 24.525], [5.027, 7.134, 22.579], [3.604, 0.747, 19.798], [8.618, 6.964, 20.453], [5.039, 9.664, 22.776], [1.534, 7.139, 22.575], [1.627, 9.642, 19.774], [7.314, 7.502, 16.116], [6.779, 1.922, 24.562], [-0.214, 9.977, 24.591], [-0.216, 1.921, 24.552], [8.559, 1.574, 20.501], [3.286, 8.547, 23.055], [6.779, 7.18, 24.534], [3.282, 4.39, 18.108], [3.338, 8.168, 20.939], [6.651, 5.741, 20.41], [9.717, 3.689, 17.1], [8.526, 7.136, 22.576], [6.788, 9.976, 24.596], [7.94, 7.808, 18.66], [3.98, 5.663, 19.516], [1.567, 7.847, 16.052], [1.533, 5.888, 24.164], [-0.254, 3.159, 20.796], [6.779, 3.293, 23.088], [-0.131, 0.72, 20.523], [6.838, 9.574, 19.191], [8.531, 5.887, 24.166], [0.079, 8.083, 18.537], [6.6, 0.593, 20.524], [5.037, 0.625, 24.18], [1.538, 1.883, 22.6], [-0.08, 4.28, 19.033], [8.534, 9.664, 22.774], [1.537, 0.625, 24.177], [5.935, 10.672, 17.774], [1.662, 1.797, 20.328], [3.392, 9.454, 18.81], [5.131, 8.393, 18.981], [0.57, 1.761, 15.412], [1.037, 7.078, 17.416], [-0.069, 10.173, 16.565], [2.966, 0.808, 14.82], [6.362, 8.918, 13.037], [2.821, 10.111, 17.118], [4.01, 5.526, 14.63], [0.504, 10.738, 12.315], [1.404, 5.356, 17.637], [3.332, 2.921, 21.071], [9.596, 0.47, 15.031], [7.98, 10.623, 16.033], [6.953, 4.227, 19.236], [7.11, 4.957, 17.334], [0.266, 5.96, 20.178], [6.802, 3.14, 20.962], [8.337, 5.094, 14.879], [3.849, 4.065, 13.659], [8.253, 3.567, 16.026], [2.155, 0.546, 11.828], [5.195, 3.391, 18.901], [2.425, 7.55, 18.495], [2.663, 6.339, 14.144], [4.01, 5.284, 16.298], [2.02, 1.267, 16.468], [8.041, 6.654, 17.234], [6.741, 2.401, 16.503], [8.742, 2.237, 14.831]]}, "run_times": ["melt and quench of 2 cells with the learned potential PET-MAD, 64 runs (172 atoms): 1,992 to 7,139 s each on 4 vCPUs (AMD EPYC, Intel Xeon).", "r²SCAN relaxation, 128 runs (172 atoms): 123 to 1,000 s each on 16 vCPUs (AMD EPYC, Intel Xeon).", "HSE06 single point, 4 runs (172 atoms): 624 to 1,039 s each on 16 vCPUs (AMD EPYC, Intel Xeon)."]}